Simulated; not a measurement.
{"formula": "YbMgF4", "space_group": "C2/c", "property": "optical response and colour of a metal", "method": {"name": "r²SCAN", "program": "dft", "known_error": "In our tests on 21 metals, its reflectance near 633 nm missed the measured one by 4 percentage points in the median, but by 19 to 28 in copper, TiN and AuAl₂, and in an earlier test by 38 in VN."}, "notes": ["The spectrum is that of independent particles, without local fields or spin–orbit coupling. The free electrons' damping isn't calculated, but taken as 0.1 eV. The transitions between bands are smeared by 0.1 eV, and their lifetimes, which would smooth peaks and dips, are left out.", "A reflectance is a flat surface's at normal incidence, and the colour is that of its mirror reflection in daylight. They and ε are means over polarisations. The film is free-standing and has that mean ε, and the sunlight is AM1.5G. The sphere is far smaller than the wavelength, and a value for a range is a mean over photon energy.", "Correlation, which makes the electrons of a narrow f band heavier, is left out, so the real plasma energies are probably lower. r²SCAN misplaces the f levels of Yb, so the transitions from or to them are unreliable.", "The remaining notes are on the crystal's structure and ground state.", "r²SCAN binds trivalent Yb too weakly, by about 0.6 eV for each Yb atom beyond its usual error, and divalent YbCl₂ by 0.4, in our tests against measurement."], "caution": "Some of these results are doubtful; see the notes after them.", "structure": {"cell": {"a": 6.99, "b": 10.972, "c": 5.112, "beta": 129.05}, "sites": [["Yb", "4e", 0, 0.1363, 0.25], ["Mg", "4e", 0, 0.5873, 0.25], ["F", "8f", 0.1462, 0.2917, 0.6489], ["F", "8f", 0.2321, 0.471, 0.229]], "relaxed_in": "r²SCAN", "starting_structure": "a calculated one from the Alexandria database"}, "values": {"unscreened_plasma_energy_of_free_electrons_eV": null, "polarisation_of_plasmon_and_onset": "none, as they are those of the mean ε", "lowest_plasmon_eV": null, "interband_onset_eV": null, "reflectance_percent": {"450 nm": 6, "550 nm": 6, "633 nm": 6, "650 nm": 6}, "permittivity_at_633_nm": {"ε1": 2.8, "ε2": 0.36}, "interband_ε2": {"0.5 eV": 1.2, "0.75 eV": 0.44, "1 eV": 0.27, "1.25 eV": 0.23, "1.5 eV": 0.26, "2 eV": 0.45, "3 eV": 0.55, "5 eV": 0.5}, "colour_CIELAB": {"L*": 29, "a*": 5, "b*": 2, "C*": 5}, "sunlight_absorbed_by_an_opaque_piece_percent": 95, "daylight_through_a_10_nm_film_percent": 93, "width_of_hyperbolic_range_eV": 0.0, "absorption_of_a_small_sphere_in_water_um2_per_um3": {"400 to 700 nm": 3.9, "700 to 1350 nm": 1.2}, "mean_interband_ε2_from_800_to_2500_nm": 0.38}, "ground_state": {"method": "r²SCAN", "program": "dft", "energy_above_hull_meV_per_atom": 42, "magnetic_order": "none"}, "notes_on_the_results": {"notes": ["In this method it is a semimetal, whose few free carriers depend on how the Fermi level is smeared. Their plasma energy comes out about 0.7 eV, which is too rough to count as a value, and the plasmon gets none either.", "Up to 8 eV, the mean ε₂ of the transitions between bands has 6 peaks, of which the lowest in energy and the most prominent are 0.86 at 2.2 eV, 0.66 at 3.5 eV, 0.72 at 4.4 eV and 0.56 at 6.5 eV. It is already over 1 at 0.3 eV, the lowest energy that is looked at, so no onset is given. But it falls under 1 higher up. Counting only energies below 5 eV, it stays there longest from 0.54 eV, and that stretch ends at 10.92 eV.", "At 633 nm, depending on the polarisation, the reflectance runs from 5 to 8%, a contrast of 2 points by the unrounded values.", "Between 0.5 and 5 eV, a small sphere of it in water absorbs with its most prominent peak at 4.48 eV, where its cross-section for each volume is 11 μm² per μm³ and ε is 2.1 + 0.76i. The sphere's plasmon needs ε₁ near −3.5 and a small ε₂.", "The remaining notes are on the crystal's structure and ground state.", "r²SCAN puts ytterbium's filled 4f states too high, which often closes a gap. In that functional the crystal's electrons nearly fill whole bands, so the real one may well be a semiconductor.", "Spin–orbit coupling takes the ground state's density of states at the Fermi level from 0.25 to 0.00 per eV per atom."]}, "run_times": {"this_property": ["r²SCAN single point with independent-particle optics (12 atoms, 432 k-points, 122 bands, k·p interpolation between the k-points): 2.1 min on 16 vCPUs (Intel Xeon)."]}}